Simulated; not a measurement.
{"formula": "LaAl3(BO3)4", "space_group": "R32", "property": "band gap", "method": {"name": "HSE06, without phonons or spin–orbit coupling, but for the values that name the coupling", "program": "dft"}, "notes": ["HSE06's band edges were sought on its k-mesh, at points where the ground state's bands lie at or near their edges, and where its own levels pointed to a narrower gap. So a place that symmetry doesn't fix is usually taken from those bands, and is only rough.", "Coordinates of k are in the reciprocal axes of the conventional cell."], "values": {"band_gap_eV": 7.1, "gap_type": "indirect", "valence_top_at": "Γ", "conduction_bottom_at": "near k = (0, 0.01, 0.62)", "least_direct_gap_eV": 7.26, "least_direct_gap_at": "near k = (0, 0, 0.45)", "band_gap_with_spin_orbit_eV": 7.07}, "structure": {"cell": {"a": 9.366, "c": 7.357}, "sites": [["La", "3a", 0, 0, 0], ["Al", "9d", 0.5567, 0, 0], ["B", "3b", 0, 0, 0.5], ["B", "9e", 0.4402, 0, 0.5], ["O", "9e", 0.589, 0, 0.5], ["O", "9e", 0.8514, 0, 0.5], ["O", "18f", 0.0345, 0.2225, 0.195]], "relaxed_in": "r²SCAN", "starting_structure": "a calculated one from the Alexandria database"}, "ground_state": {"method": "r²SCAN", "program": "dft", "energy_above_hull_meV_per_atom": 0, "band_gap_eV": 5.41, "magnetic_order": "none"}, "notes_on_the_results": {"notes": ["The gap with spin–orbit coupling is HSE06's, less the 0.03 eV that the coupling takes from the gap in r²SCAN on this structure."], "on_the_method": {"known_error": "In our tests on 19 crystals other than halides to which it gave over 6 eV, HSE06 missed the measured gap, mostly an edge of absorption, by 0.65 eV on average, and was usually too narrow."}}, "run_times": {"this_property": ["HSE06 single point with band energies (20 atoms, 28 k-points, bands at 5 k-points): 19 s on 16 vCPUs (AMD EPYC).", "r²SCAN+SOC single point with band energies (20 atoms, 4×4×4 k-mesh, with a search for the band edges over many further k-points): 23 s on 16 vCPUs (AMD EPYC).", "Together these used 11 vCPU-minutes.", "Of these, the runs added for a study of the band edges with spin–orbit coupling (methods run: r²SCAN+SOC) used 6.1 vCPU-minutes.", "A calculation may also rest on runs that weren't added for it."]}}